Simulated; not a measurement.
{"formula": "C2I2F4", "space_group": "P2_1/c", "property": "electric field gradients and quadrupole couplings", "method": {"name": "r²SCAN+rVV10", "program": "dft", "known_error": "In our tests on 74 crystals, 83 quadrupole couplings of various elements lay typically 10% from the measured ones, and within 25% four times in five, though small ones can be far off."}, "notes": ["The gradients are for atoms at rest. Vzz is the tensor's principal value of largest size. A coupling is the size of eQVzz/h, for the isotope's tabulated quadrupole moment Q (Stone, IAEA, INDC(NDS)-0833, 2021). A site's number counts its element's sites in the structure's order.", "Spin–orbit coupling is left out, which can move the gradients at and beside I. In our tests it moved some heavy elements' by next to nothing, and Bi's in Bi₂Se₃ by over half.", "The remaining notes are on the crystal's structure and ground state.", "In a crystal of molecules, the gap in r²SCAN+rVV10 was typically 35 to 45% narrower than by G₀W₀ in our tests.", "With spin–orbit coupling a gap in r²SCAN+rVV10 is usually too narrow, so it needn't be nearer the real one than the gap without."], "caution": "Some of these results are doubtful; see the notes after them.", "structure": {"cell": {"a": 6.505, "b": 5.833, "c": 9.496, "beta": 118.46}, "sites": [["C", "4e", 0.0801, 0.0468, 0.4676], ["I", "4e", 0.3149, 0.1885, 0.1256], ["F", "4e", 0.0509, 0.6359, 0.178], ["F", "4e", 0.2092, 0.6238, 0.9567]], "relaxed_in": "r²SCAN+rVV10", "starting_structure": "a calculated one from the Materials Cloud three-dimensional crystals database, as copied in the data set Massive Atomic Diversity"}, "values": {"sites": {"C": {"Vzz_1e21_V_per_m2": 2.76, "asymmetry": 0.95}, "I": {"Vzz_1e21_V_per_m2": 119, "asymmetry": 0.07, "Vzz_axis": "towards a neighbouring C", "isotope": "127I", "quadrupole_coupling_size_MHz": 1987, "highest_NQR_line_MHz": 596}, "F1": {"Vzz_1e21_V_per_m2": 27.9, "asymmetry": 0.02}, "F2": {"Vzz_1e21_V_per_m2": 28.0, "asymmetry": 0.02}}}, "ground_state": {"method": "r²SCAN+rVV10", "program": "dft", "energy_above_hull_meV_per_atom": 262, "magnetic_order": "none"}, "notes_on_the_results": {"notes": ["Among the atoms of I, Vzz lies along 2 different directions.", "By Löwdin's projections, I's p orbital along the axis of Vzz holds 1.08 electrons, and the two across it 1.94 each on average. These counts move charge from anions to cations, so they compare only between sites with like neighbours, and to about 0.03 electron. In our tests such counts followed large changes of a gradient, but not always those of about 10%.", "Where the asymmetry is near 1, Vzz's sign and axis say little."]}, "run_times": {"this_property": ["r²SCAN+rVV10 single point with electric field gradients (16 atoms, 120 k-points): 13 s on 16 vCPUs (Intel Xeon).", "r²SCAN+rVV10 single point (16 atoms, 120 k-points): 12 s on 16 vCPUs (Intel Xeon).", "Together these used 6.7 vCPU-minutes."]}}